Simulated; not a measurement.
{"formula": "K2Cu3Zn(PO4)3F", "space_group": "P2_1/m", "property": "orbital make-up of the electronic states", "method": {"name": "r²SCAN+U (U = 3 eV on Cu), with Löwdin's projections of the states", "program": "our DFT code", "known_error": "In our tests on eleven compounds of Cr to Ni, VASP's U, which acts on other orbitals than our DFT code's, gave the d states 1 to 9 points more of the valence edge, in one made the lowest empty state another band's, and moved the d states' centre up by up to 0.4 eV and the anion's p down by up to 0.6 in the five where those were compared, while another choice of orbitals often changes a share by 10 to 60% of itself."}, "notes": ["Our DFT code projects the states on free atoms' orbitals, made orthogonal by Löwdin's method, and our own script averages over energy, so counts and shares are approximate.", "A shell's centre is the mean energy of the middle 80% of its filled states, over all its element's atoms, and its marks are the means around their 10% and 90% points. Its count includes its share of the bonds, so a formally empty shell has one too.", "What a shell has below the lowest energy that is counted, as in the 2s bands of N, O and F, is left out, so its count can be short.", "In our tests against measurement (in arXiv:1505.05245 and arXiv:2007.11150), r²SCAN put the d states of Zn and Cd 1.6 to 3.2 eV too high.", "Energies are from the valence-band top, and states are counted down to −12 eV, or −17 for K 3p and Zn 3d. A shell may have gaps between its marks, so its centre is a mean and needn't be a level. Weight in a distant band can pull a mark far out, and the centre too.", "The U lowers the filled states of the shell that it acts on and raises the empty ones, so these figures depend on its size.", "The shares of the highest filled and the lowest empty state are means over any states that are degenerate with them. Those within 0.3 eV can differ, since a flatter band nearby can outweigh that state.", "The rest of the states lies in shells that aren't named, such as most elements' outer s, or in no orbital, as between the atoms. Most metals' empty p shells aren't projected on, so their neighbours' counts and shares take in part of that weight.", "The remaining notes are on the crystal's structure and ground state.", "In our tests on ten oxides and oxychlorides of divalent Cu, the gap in r²SCAN with a U missed measured ones by 0.4 eV on average, and was from 1.0 too narrow to 0.4 too wide.", "r²SCAN+U can choose the wrong magnetic order, or give one to a crystal that really has none."], "caution": "The crystal's structure or ground state is in some doubt; see the notes after the results.", "structure": {"cell": {"a": 4.893, "b": 14.351, "c": 7.878, "beta": 90.09}, "sites": [["K", "2a", 0, 0, 0], ["K", "2e", 0.0518, 0.25, 0.3604], ["Cu", "2c", 0, 0, 0.5], ["Cu", "4f", 0.4377, 0.6382, 0.3546], ["Zn", "2e", 0.5334, 0.25, 0.045], ["P", "2e", 0.0281, 0.25, 0.817], ["P", "4f", 0.4964, 0.5664, 0.7071], ["O", "2e", 0.3474, 0.25, 0.8236], ["O", "2e", 0.921, 0.25, 1.0008], ["O", "4f", 0.0616, 0.6617, 0.2787], ["O", "4f", 0.1917, 0.5771, 0.6607], ["O", "4f", 0.3308, 0.0786, 0.46], ["O", "4f", 0.4169, 0.1401, 0.1652], ["O", "4f", 0.4454, 0.5299, 0.2159], ["F", "2e", 0.5582, 0.25, 0.5076]], "relaxed_in": "r²SCAN+U (U = 3 eV on Cu)", "starting_structure": "a measured one from the Crystallography Open Database"}, "values": {"filled_shells": {"K 3p": {"electrons_per_atom": 6.0, "centre_eV": -11.04, "lower_mark_eV": -11.3, "upper_mark_eV": -10.8}, "Cu 3d": {"electrons_per_atom": 9.2, "centre_eV": -3.17, "lower_mark_eV": -5.5, "upper_mark_eV": -1.3}, "Zn 3d": {"electrons_per_atom": 9.9, "centre_eV": -3.91, "lower_mark_eV": -5.6, "upper_mark_eV": -1.8}, "P 3p": {"electrons_per_atom": 1.1, "centre_eV": -5.05, "lower_mark_eV": -6.4, "upper_mark_eV": -2.2}, "O 2p": {"electrons_per_atom": 5.1, "centre_eV": -2.87, "lower_mark_eV": -6.5, "upper_mark_eV": -0.4}, "F 2p": {"electrons_per_atom": 5.7, "centre_eV": -3.69, "lower_mark_eV": -5.7, "upper_mark_eV": -1.8}}, "shares_within_0.3_eV_of_the_valence_band_top_percent": {"O 2p": 84, "Cu 3d": 10, "Zn 3d": 2, "F 2p": 1, "the rest": 2}, "shares_within_0.3_eV_of_the_conduction_band_bottom_percent": {"Cu 3d": 69, "O 2p": 22, "F 2p": 3, "P 3p": 1, "the rest": 5}, "shares_of_the_highest_filled_state_percent": {"O 2p": 83, "Cu 3d": 12, "Zn 3d": 3, "the rest": 2}, "shares_of_the_lowest_empty_state_percent": {"Cu 3d": 68, "O 2p": 25, "P 3p": 1, "the rest": 6}}, "ground_state": {"method": "r²SCAN+U", "program": "our DFT code", "energy_above_hull_meV_per_atom": 0, "magnetic_order": "antiferromagnetic"}, "notes_on_the_results": {"notes": ["The highest energy at which K 3p holds most of the states is −10.71 eV, and the next band begins 2.20 eV above that.", "The remaining notes are on the crystal's structure and ground state.", "The electrons with a U may settle in several states, and this is the lowest that a search found in this cell."]}, "run_times": {"this_property": ["Our DFT code, r²SCAN+U single point with density of states (44 atoms, 60 k-points, 336-point k-mesh for the density of states, spin-polarised): 7.2 min on 16 vCPUs (AMD EPYC)."]}}